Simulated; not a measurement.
{"formula": "BaSr3Bi2O", "space_group": "I4mm", "property": "surface energy and band edges", "of": {"face": "(1 0 7)", "terminations": ["Bi, with Ba at 0.52 Å, Sr at 1.06 Å, O (out of SrO) at 1.29 Å and Sr at 2.21 Å beneath it as cut", "Bi, with Sr (out of SrO) at 0.74 Å and Sr at 2.12 Å beneath it as cut"]}, "method": {"name": "r²SCAN+rVV10 on a slab, with HSE06 for the band edges that are marked so", "program": "dft", "known_error": "In our tests on ten faces, ionisation energies were on average 0.4 eV off in HSE06 and 0.8 in r²SCAN, and up to 1.1 and 1.7 too low (MgO), and seven faces' affinities 0.3 and 0.4 eV off on average, and up to 0.9 and 1.2; the surface energy is untested."}, "notes": ["The band edges given are the crystal's own.", "The surface stress is rough: in our test on one face of a metal, it went from 0.8 to 1.9 N/m with the mesh and the thickness.", "The cut isn't flat, but goes round some atoms.", "The cut breaks 7.0 Sr–Bi (3.47 to 3.67 Å), 5.0 Ba–Bi (3.42 to 3.63 Å), 1.0 Ba–O (3.44 Å) and 1.0 Sr–O (2.53 Å) bonds per nm², for the two new faces together.", "The slab's two sides differ, so its energy and stress are their means, and any pair of numbers is in the order of the terminations.", "The slab is bare and stoichiometric. A learned potential (PET-OMat) chose its cut and starting positions, from which r²SCAN+rVV10 relaxed it, with its middle held. A reconstruction may have been missed.", "The remaining notes are on the crystal's structure and ground state.", "The ground state's two gaps alone don't show whether spin–orbit coupling has inverted the bands.", "Without spin–orbit coupling, the gap in r²SCAN+rVV10 of a compound of Pb, Bi or Po can be far wider than the real one, as it is in PbTe and Bi₂Te₃.", "With spin–orbit coupling a gap in r²SCAN+rVV10 is usually too narrow, unless the bands are inverted, so it needn't be nearer the real one than the gap without."], "caution": "Some of these results are doubtful; see the notes after them.", "structure": {"cell": {"a": 5.041, "c": 17.966}, "sites": [["Ba", "2a", 0, 0, 0], ["Sr", "2a", 0, 0, 0.3346], ["Sr", "4b", 0, 0.5, 0.1768], ["Bi", "2a", 0, 0, 0.5391], ["Bi", "2a", 0, 0, 0.8094], ["O", "2a", 0, 0, 0.1913]], "relaxed_in": "r²SCAN+rVV10", "starting_structure": "a calculated one, made by putting other elements into a structure from the Materials Project or the Crystallography Open Database and relaxing it with the learned potential PET-OMat", "slab": {"atoms": 56, "thickness_A": 18.3, "surface_cell": {"a": 5.04, "b": 19.96, "gamma": 97.3}}}, "values": {"mean_surface_energy_J_per_m2": 0.78, "ionisation_energy_eV": [3.3, 4.02], "electron_affinity_eV": [2.26, 2.98], "ionisation_energy_hse06_eV": [3.33, 4.2], "electron_affinity_hse06_eV": [2.08, 2.94], "work_function_eV": [2.8, 3.52], "mean_tensile_surface_stress_averaged_over_directions_N_per_m": 0.3, "outer_atoms_move_out_from_slab_middle_A": [{"Bi": -0.11}, {"Bi": -0.08}]}, "ground_state": {"method": "r²SCAN+rVV10", "program": "dft", "energy_above_hull_meV_per_atom": 0, "magnetic_order": "none"}, "notes_on_the_results": {"notes": ["The slab has next to no gap, because its faces have states of their own or charge passes between them. Moments or a larger reconstruction could open a gap and lower the energy.", "HSE06 was run on a mesh that is coarse for a slab with no gap, so its band edges are less sure.", "The values leave out spin–orbit coupling, which takes the crystal's gap from 1.04 to 0.52 eV, and can move both band edges. If it inverts the bands, the real face may have states that cross the gap.", "Another cut of this face gives 0.79 J/m², as the mean of its two sides."]}, "run_times": {"this_property": ["The learned potential PET-OMat, first guess at the structure, which DFT may not use (7 atoms): 10 s on 4 vCPUs (AMD EPYC).", "The learned potential PET-OMat, screening and relaxations of candidate slabs, 4 runs (at most 128 atoms): from 33 s (1 face) to 2.4 min (13 faces) on 16 vCPUs, summing to 4.4 min.", "r²SCAN+rVV10 single point, 9 runs: from 8 s (7 atoms, 48 k-points) to 3.4 min (21 atoms, 121 k-points, cell with vacuum) on 4 vCPUs, summing to 7.6 min.", "r²SCAN+rVV10 single point, 5 runs: from 19 s (7 atoms, 968 k-points) to 4.1 min (56 atoms, 33 k-points, cell with vacuum) on 16 vCPUs (AMD EPYC), summing to 10 min.", "r²SCAN+rVV10 relaxation in a fixed cell, 12 runs (cell with vacuum): from 28 s (28 atoms, 6 k-points, 5 steps) to 15 min (112 atoms, 8 k-points, 9 steps) on 16 vCPUs, summing to 39 min.", "r²SCAN+rVV10 single point, 20 runs: from 6 s (14 atoms, 44 k-points) to 15 min (112 atoms, 18 k-points, cell with vacuum) on 16 vCPUs, summing to 62 min.", "r²SCAN+rVV10 single point, 4 runs: from 46 s (21 atoms, 8 k-points, cell with vacuum) to 73 s (28 atoms, 4 k-points, cell with vacuum) on 4 vCPUs (Intel Xeon), summing to 4.2 min.", "r²SCAN+rVV10 single point with band energies, 5 runs (cell with vacuum): from 62 s (42 atoms, 9 k-points, bands at 17 k-points) to 16 min (112 atoms, 18 k-points, bands at 10 k-points) on 16 vCPUs, summing to 31 min.", "HSE06 single point (7 atoms, 64 k-points): 14 s on 16 vCPUs (AMD EPYC).", "r²SCAN+rVV10 single point with band energies, 2 runs (7 atoms, bands at 1 k-point): 5 s (32 k-points) and 10 s (64 k-points) on 4 vCPUs.", "HSE06 single point, 5 runs (cell with vacuum): from 1.8 min (21 atoms, 8 k-points) to 15 min (70 atoms, 4 k-points) on 16 vCPUs, summing to 26 min.", "Together these used 47 vCPU-hours.", "These runs were for 6 cuts of its faces together."]}}